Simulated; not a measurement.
{"formula": "Tl3Bi2TiTe6", "space_group": "C2/m", "property": "Bader charges", "method": {"name": "r²SCAN+rVV10, with Bader's analysis of the density", "program": "our DFT code", "known_error": "In our tests on over 100 crystals, our DFT code's and VASP's mean charges of an element differed by 0.01 e in the median, and by about 0.3 e at most, in perchlorates, where our DFT code's match a calculation with all the electrons."}, "notes": ["A Bader charge is not an oxidation state: in a salt it's usually smaller, and in an alloy it also counts how the atoms share the space.", "Our own script averages the atoms' charges, and gives any maximum of the density on a bond between two like atoms of a non-metal or metalloid to those atoms.", "The values leave out spin–orbit coupling.", "The remaining notes are on the crystal's structure and ground state.", "Without spin–orbit coupling, the gap in r²SCAN+rVV10 of a compound of Pb, Bi or Po can be far wider than the real one, as it is in PbTe and Bi₂Te₃.", "r²SCAN+rVV10 can choose the wrong magnetic order, or give one to a crystal that really has none."], "caution": "The crystal's structure or ground state is in some doubt; see the notes after the results.", "values": {"mean_charges_e": {"Tl": 0.46, "Bi": 0.81, "Ti": 1.45, "Te": -0.74}, "mean_basin_volumes_Å3": {"Tl": 31.7, "Bi": 26.6, "Ti": 12.7, "Te": 39.2}}, "structure": {"cell": {"a": 7.659, "b": 13.169, "c": 8.257, "beta": 107.9}, "sites": [["Tl", "2a", 0, 0, 0], ["Tl", "4g", 0, 0.3249, 0], ["Bi", "4h", 0, 0.1645, 0.5], ["Ti", "2d", 0, 0.5, 0.5], ["Te", "4i", 0.2636, 0, 0.7166], ["Te", "8j", 0.2241, 0.3457, 0.7111]], "relaxed_in": "r²SCAN+rVV10", "starting_structure": "a calculated one from the Alexandria database"}, "ground_state": {"method": "r²SCAN+rVV10", "program": "our DFT code", "energy_above_hull_meV_per_atom": 23, "magnetic_order": "ferromagnetic", "kind_of_order_is_decided_in_this_method": false}, "notes_on_the_results": {"notes": ["The remaining notes are on the crystal's structure and ground state.", "The magnetic order is undecided, since the lowest states are too close to rank with confidence."]}, "run_times": {"this_property": ["Our DFT code, r²SCAN+rVV10 single point with Bader charges (12 atoms, 294 k-points, spin-polarised): 4.5 min on 16 vCPUs (Intel Xeon)."]}}